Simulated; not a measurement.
{"formula": "Ru", "space_group": "P6_3/mmc", "property": "barrier to an atom's migration", "of": {"atom": "Ru", "mechanism": "vacancy", "path": "the easiest that leads in all three directions"}, "method": {"name": "r²SCAN in a supercell, on paths from nudged elastic bands in the learned potential PET-MAD", "program": "The DFT code, with UPET 0.3.1 and ASE 3.30 for the paths"}, "notes": ["The barrier is the least energy, above the lowest form of one isolated vacancy, at which the hops that were found join into one network in three directions. The energy to make the vacancy, its binding to other defects, and zero-point motion are left out.", "The supercell has 48 atoms and repeats every 8.5 Å, with the crystal's lattice held. The vacancy is neutral, since the crystal is a metal.", "The potential's own values and the size corrections come from structures that the learned potential PET-MAD relaxed and DFT didn't. The potential was trained on r²SCAN.", "Each energy has its own size correction, for the strain between the defect and its periodic copies, which the potential finds in a cell of 288 atoms.", "Fixed settings of the search for hops, unless a run says otherwise: BFGS relaxes the defect's forms to 0.015 eV/Å or for 150 steps, whichever comes first. A band starts with 5 to 9 images between its ends, and has springs of 1 eV/Å² and the improved tangent. FIRE moves it to 0.3 eV/Å or for 25 steps, and then, with its top image climbing and looser limits for the others, to 0.04 eV/Å or for 80 steps. A band that passes a resting place is split there. A top image that hasn't settled is then moved on its own, by BFGS. A hop is given up if its ends relax to other places, if over 0.12 eV/Å is left on its top image, or if an atom jumps over 2.2 Å between images. In a larger cell BFGS relaxes each form and saddle to 0.01 eV/Å or for 110 steps, with a saddle kept from moving along its band. Any band still running 120 minutes into the search is stopped, and so is any relaxation at 180 minutes.", "Fixed settings of DFT's correction of a hop: it takes up to 10 quasi-Newton steps, which start from the potential's force constants and move no atom over 0.2 Å. They end once the next is predicted to change the energy by under 0.02 eV, or 0.06 after the last that is allowed, and that change is added. A saddle whose first forces reach 0.15 eV/Å (rms) is also tested by a step off it."], "caution": "Some of these results are doubtful; see the notes after them.", "values": {"barrier_in_all_three_directions_eV": 2.4, "hops_calculated_in_DFT": [{"between": "two Ru sites", "length_Å": 2.64, "saddle_above_the_lowest_form_eV": 2.4}], "neighbours_of_the_moving_atom": {"at_the_limiting_saddle": "4 Ru at 2.45 Å", "nearest_other_atom_there": "Ru at 2.96 Å", "nearest_Ru_there_had_they_not_moved": "2.32 Å", "nearest_Ru_when_it_is_on_its_lattice_site": "12 at 2.64 to 2.70 Å"}, "size_correction_in_the_barrier_eV": 0.0, "by_the_learned_potential_alone": {"barrier_in_all_three_directions_eV": 2.14, "energies_along_the_limiting_hop_without_size_correction_eV": [0.0, 0.54, 1.58, 2.13, 1.53, 0.51, 0.0], "limiting_hop_bows_by_Å": 0.0}}, "structure": {"cell": {"a": 2.704, "c": 4.261}, "sites": [["Ru", "2c", "1/3", "2/3", 0.25]], "relaxed_in": "r²SCAN", "starting_structure": "a measured one from the Crystallography Open Database"}, "ground_state": {"method": "r²SCAN", "program": "dft", "energy_above_hull_meV_per_atom": 0, "magnetic_order": "none"}, "notes_on_the_results": {"notes": ["On the potential's vacancy and saddle, r²SCAN found forces of 0.14 eV/Å (rms). Relaxing them in r²SCAN moved atoms by up to 0.04 Å. That took 1 step for the vacancy and 1 step for the saddle.", "The easiest path, which crosses the crystal in the ab plane, takes 2.36 eV, by a calculation that rests partly on structures which only the potential relaxed.", "In the supercell the potential has 2.01 eV for the saddle that limits its own easiest path, and on the same structures, with no atom moved, a second potential, PET-OMat, has 2.36 eV.", "The search follows a limited number of forms and hops, and can miss a lower path. Of 3 candidate hops, 2 were followed to a saddle."]}, "run_times": {"this_property": ["The learned potential PET-MAD, relaxations and nudged elastic bands for a vacancy's hops (47 atoms, at least 2 paths, minima and saddles relaxed again with 287 atoms): 44 s on 16 vCPUs (Intel Xeon).", "The learned potential PET-MAD, finite-difference Hessian to precondition DFT's steps, 2 runs (47 atoms): 24 to 39 s each on 4 vCPUs.", "r²SCAN single point, 5 runs (47 atoms, 5×5×5 k-mesh): 64 s to 3.9 min each on 16 vCPUs (AMD EPYC), summing to 12 min.", "Together these used 3.5 vCPU-hours."]}}